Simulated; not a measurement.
{"step": "Al(C2H5)* + H* → Al* + C2H6*", "face": "NiAl(110)", "about": "Part of a network of reactions for the thermal atomic layer deposition of NiAl on itself. The slab was cut from the crystal at rev-vdW-DF2's lattice (a = 2.881 Å), and is 6.2 Å thick, with its lowest 50% of atoms held and Al and Ni outermost. In rev-vdW-DF2 it had the lowest surface energy of 8 endings of 5 low-index faces that aren't polar, each in its smallest cell, at chemical potentials midway between those of the film's equilibria with its two neighbouring solids. In rev-vdW-DF2's tests of this slab with Cl, CO and an adatom, a finer k-mesh than the energies' moved an energy of adsorption by up to 0.02 eV (1.2%), a wider cell (where the site was the same) by 0.01 eV (1.1%), and more held layers by 0.04 eV (2.9%), where the percentages are of those energies' mean size.", "method": "Plane-wave PAW DFT in our DFT code. rev-vdW-DF2 made the structures and vibrations, from starts that learned potentials proposed, and r²SCAN+rVV10, optB88-vdW and RPBE are single points on those structures. optB88-vdW is close kin to rev-vdW-DF2, so their agreement shows little, and RPBE has no dispersion, so it binds large fragments too weakly. A star marks what is adsorbed. Each fragment is alone in its cell on a clean face, where a film that grows is crowded and rough. Energies are electronic, with no zero-point energy unless they say so. The slab is Al32Ni32, with its lowest 32 atoms held, in a cell of 0.94 nm² by 25 Å, with a dipole correction. Its k-mesh is 2×2 shifted for structures and 3×3 for energies, which are extrapolated from a Gaussian smearing of 0.2 eV. Each energy had a search for lower electronic states. rev-vdW-DF2's also tested for a magnet, and the other methods have spin only where it found one. Wavenumbers are with the slab held still, so by the reduced mass the stretch of a bond to one of its atoms is too low, by up to about half where that atom is much the lighter. Reactants and products are each at their lowest found, and apart, from runs that aren't among those timed here. Atoms count as bonded within 1.22 times the sum of their covalent radii plus 0.1 Å, and hollows of different stacking aren't told apart.", "search": "The learned potential PET-MAD began 18 scans and 40 guesses with the bonds half made, and refined the lowest, which it also tried at 24 other places. Another learned potential climbed from 32 copies of the lowest tops. DFT tried 4 of the lowest paths, and a lower one may exist. Moves between sites and conformers are taken to be faster than the step. One calculator jumped between all these structures, which is the likely cause of any warning on its trajectory's energy.", "known_errors": ["Against 15 barriers of small molecules on Ru, Rh, Ir and NiAl, derived from measurements (three are those of functionals that match molecular beams, one of them RPBE), the mean absolute error was 0.41 eV (46% of the mean size) in rev-vdW-DF2, 0.50 (55%) in r²SCAN+rVV10, 0.35 (39%) in optB88-vdW and 0.16 (18%) in RPBE. On average rev-vdW-DF2 put the 7 from the gas 0.56 eV (77%) too low, the 5 splittings on the surface 0.29 eV (31%) too low and the 3 recombinations 0.28 eV (22%) too high. In rev-vdW-DF2, 29 differences between them of over 0.2 eV (0.87 on average) were 58% off, and 86% had the right sign. So rev-vdW-DF2 missed our pass mark (0.2 eV and 25%, with differences under 50% off and 85% right in sign). RPBE met it. Trends between faces are barely tested. No measured case had a halogen, a precursor or a large ligand, or was on Mo or a silicide.", "In all 26 whole reactions that were checked against tabulated enthalpies (of metal halides, carbonyls and RuO₄), all four methods put the way from the gaseous precursor to the film too far uphill, by a mean 1.6 to 1.9 eV a molecule (47% to 57% of the mean size). Their spread doesn't show this error, and how it's shared among the steps is unknown.", "A random 162 steps were searched again on PET-MAD alone, about three times as hard and from another seed. In rev-vdW-DF2 its top was over 0.1 eV lower (about 14% of a typical barrier) in 24, and that much higher in 11. Only 10 of the lower ones were converged saddles that lead to the products, and those were at most 0.5 eV lower.", "As a test of the program alone, VASP made r²SCAN+rVV10 single points on the same structures for 1099 steps of smaller fragments without spin. Its barriers differed from our DFT code's by a mean 0.004 eV (0.6% of their mean size), and by at most 0.03."], "outcome": "The top is a saddle that was converged on DFT's forces, with a negative curvature along its mode. DFT relaxations from its two sides gave the structures before and after it. Those could stop at 0.05 eV/Å, so either may be a shelf and no true minimum.", "top_above_the_reactants_eV": {"rev-vdW-DF2": 1.71, "r²SCAN+rVV10": 1.87, "optB88-vdW": 1.73, "RPBE": 1.83, "range": "0.16 eV, 9% of their mean size (0.16 eV without RPBE)"}, "reaction_energy_eV": {"rev-vdW-DF2": 0.58, "r²SCAN+rVV10": 0.88, "optB88-vdW": 0.5, "RPBE": 0.54, "range": "0.38 eV, 61% of their mean size (0.38 eV without RPBE)", "signs": "agree"}, "rates": {"about": "By transition-state theory, at kT/h over the highest in free energy of the top and the two sides, with no tunnelling, diffusion or count of equivalent paths. Where two fragments meet, a constant is per site, and is to be multiplied by both coverages. The adsorbate's atoms vibrate harmonically on a rigid slab, with imaginary modes and those under 50 cm⁻¹ raised to that, which understates the entropy of what is loosely bound.", "°C": [200, 300, 400], "forward": {"rev-vdW-DF2_zero_point_change_to_the_top_eV": -0.03, "rev-vdW-DF2_prefactor_over_the_top_at_300_°C_per_s": "7.0e+12", "log10_rate_constant_per_s": {"rev-vdW-DF2": [-5.0, -1.9, 0.3], "r²SCAN+rVV10": [-6.8, -3.3, -0.9], "optB88-vdW": [-5.3, -2.1, 0.1], "RPBE": [-6.3, -3.0, -0.6], "range": [1.8, 1.4, 1.2], "range_without_RPBE": [1.8, 1.4, 1.2]}}, "backward": {"rev-vdW-DF2_zero_point_change_to_the_top_eV": -0.15, "rev-vdW-DF2_prefactor_over_the_top_at_300_°C_per_s": "1.8e+11", "log10_rate_constant_per_s": {"rev-vdW-DF2": [0.9, 2.7, 4.0], "r²SCAN+rVV10": [2.3, 3.9, 5.0], "optB88-vdW": [-0.2, 1.8, 3.2], "RPBE": [-0.9, 1.2, 2.7], "range": [3.2, 2.7, 2.3], "range_without_RPBE": [2.5, 2.1, 1.8]}}}, "in_rev-vdW-DF2": {"apart": {"Al(C2H5)*": "Al to 2 Al and 2 Ni", "H*": "H to 1 Al and 2 Ni", "Al*": "Al to 2 Al and 2 Ni", "C2H6*": "no bond to the slab"}, "along_the_path": {"before": {"eV_against_the_top_on_the_structures_mesh": -1.58, "parting_Al1–C2_Å": 1.97, "forming_C2–H9_Å": 2.99, "bonded": "Al to 2 Al and 2 Ni; H to 1 Ni"}, "top": {"eV_against_the_top_on_the_structures_mesh": 0.0, "parting_Al1–C2_Å": 2.21, "forming_C2–H9_Å": 1.48, "bonded": "Al to 2 Al and 2 Ni"}, "after": {"eV_against_the_top_on_the_structures_mesh": -1.16, "parting_Al1–C2_Å": 4.62, "forming_C2–H9_Å": 1.1, "bonded": "Al to 2 Al and 2 Ni"}}, "at_the_top": {"bonds_to_the_slab_Å": {"Al1–Ni(s)": [2.29, 2.43], "Al1–Al(s)": [2.74, 2.77]}, "own_bonds_Å": {"Al1–C2": 2.21, "C2–H3": 1.1, "C2–H4": 1.11, "C2–C5": 1.52, "C5–H6": 1.1, "C5–H7": 1.1, "C5–H8": 1.1, "Al1–H9": 1.77}, "bader_charge_e": 0.62, "bader_charges_e": {"Al1": 1.05, "C2": -0.42, "H3": 0.04, "H4": 0.02, "C5": 0.03, "H6": -0.0, "H7": 0.01, "H8": 0.0, "H9": -0.11}, "work_function_eV": {"clean": 4.89, "with_it": 3.94}, "d_band_centre_of_the_bonded_atoms_when_clean_eV": -1.53, "largest_move_of_a_slab_atom_Å": 0.15, "wavenumbers_cm-1": "1253i 35 57 112 125 151 175 209 255 430 647 721 879 960 1022 1116 1182 1350 1367 1431 1438 1519 2899 2916 2959 2974 2995", "structure_Å": "Al1 0.00 0.00 1.74; C2 -0.80 -1.38 3.27; H3 -1.79 -1.87 3.28; H4 -0.91 -0.51 3.93; C5 0.31 -2.33 3.69; H6 1.28 -1.82 3.80; H7 0.07 -2.81 4.65; H8 0.45 -3.13 2.95; H9 -0.98 -1.47 1.81; Al(s) -1.77 1.11 -0.03; Al(s) 1.67 -1.32 -0.04; Ni(s) 0.83 1.13 -0.08; Ni(s) -0.93 -1.35 -0.06"}}, "run_times": ["a search for a fragment's poses with the learned potential PET-MAD (72 atoms): 307 s on 16 vCPUs (Intel Xeon).", "a search for a step's saddles with the learned potential PET-MAD (73 atoms): 1,064 s on 16 vCPUs (AMD EPYC).", "rev-vdW-DF2 search for a saddle and its ends in our DFT code, with the learned potential PET-MAD choosing the steps, 2 runs (73 atoms): 419 to 656 s each on 16 vCPUs (AMD EPYC).", "rev-vdW-DF2 relaxation of a slab in our DFT code (64 atoms): 23 s on 16 vCPUs (AMD EPYC).", "rev-vdW-DF2 single point on a slab in our DFT code, with a search for lower electronic states, 3 runs (64 to 73 atoms): 12 to 254 s each on 16 vCPUs (AMD EPYC).", "r²SCAN+rVV10 single point on a slab in our DFT code, with a search for lower electronic states, 2 runs (64 to 73 atoms): 68 to 132 s each on 16 vCPUs (AMD EPYC).", "optB88-vdW single point on a slab in our DFT code, with a search for lower electronic states, 2 runs (64 to 73 atoms): 25 to 43 s each on 16 vCPUs (AMD EPYC).", "RPBE single point on a slab in our DFT code, with a search for lower electronic states, 2 runs (64 to 73 atoms): 17 to 21 s each on 16 vCPUs (AMD EPYC).", "searches for saddles and their ends with a learned potential, and not DFT (73 atoms): 15 s on one shared H100.", "rev-vdW-DF2 force constants of an adsorbate by finite differences in our DFT code, 2 runs (73 atoms): 293 to 301 s each on 16 vCPUs (AMD EPYC)."]}